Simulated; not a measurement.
{"formula": "ScRh2Sb", "space_group": "I4/mmm", "property": "optical response and colour of a metal", "method": {"name": "r²SCAN", "program": "dft", "known_error": "In our tests on 21 metals, its reflectance near 633 nm missed the measured one by 4 percentage points in the median, but by 19 to 28 in copper, TiN and AuAl₂, and in an earlier test by 38 in VN."}, "notes": ["The spectrum is that of independent particles, without local fields or spin–orbit coupling. The free electrons' damping isn't calculated, but taken as 0.1 eV. The transitions between bands are smeared by 0.1 eV, and their lifetimes, which would smooth peaks and dips, are left out.", "A reflectance is a flat surface's at normal incidence, and the colour is that of its mirror reflection in daylight. They and ε are means over polarisations. The film is free-standing and has that mean ε, and the sunlight is AM1.5G. The sphere is far smaller than the wavelength, and a value for a range is a mean over photon energy.", "The lowest plasmon is taken as the first energy at which ε₁ rises through zero with an ε₂ under 2, or under 5 if that zero is sharp. The strongest peak of energy loss can lie far higher. Over 8 eV ε₁ often grazes zero, so the plasmon can be many eV wide, and another zero could have counted. Its energy hasn't been tested against measurement."], "values": {"unscreened_plasma_energy_of_free_electrons_eV": 2.87, "least_unscreened_plasma_energy_over_polarisations_eV": 1.86, "polarisation_of_plasmon_and_onset": "along c", "lowest_plasmon_eV": 13.4, "interband_onset_eV": null, "reflectance_percent": {"450 nm": 46, "550 nm": 52, "633 nm": 54, "650 nm": 54}, "permittivity_at_633_nm": {"ε1": 5.9, "ε2": 20}, "interband_ε2": {"0.5 eV": 31, "0.75 eV": 14, "1 eV": 13, "1.25 eV": 18, "1.5 eV": 42, "2 eV": 20, "3 eV": 16, "5 eV": 11}, "colour_CIELAB": {"L*": 78, "a*": 0, "b*": 5, "C*": 5}, "sunlight_absorbed_by_an_opaque_piece_percent": 48, "daylight_through_a_10_nm_film_percent": 23, "width_of_hyperbolic_range_eV": 0.0, "absorption_of_a_small_sphere_in_water_um2_per_um3": {"400 to 700 nm": 12, "700 to 1350 nm": 2.9}, "mean_interband_ε2_from_800_to_2500_nm": 21}, "structure": {"cell": {"a": 4.212, "c": 7.41}, "sites": [["Sc", "2a", 0, 0, 0], ["Rh", "4d", 0, 0.5, 0.25], ["Sb", "2b", 0, 0, 0.5]], "relaxed_in": "r²SCAN", "starting_structure": "a calculated one from the Open Quantum Materials Database"}, "ground_state": {"method": "r²SCAN", "program": "dft", "energy_above_hull_meV_per_atom": 25, "magnetic_order": "none"}, "notes_on_the_results": {"notes": ["The free electrons' plasma energy is 2.87 eV (1.9 across c and 4.2 along c). The plasmon is given for light polarised along c, where the crystal conducts best. That polarisation's ε₁ first rises through zero at 0.85 eV, but with an ε₂ of 13 that is too damped to count as a plasmon. The lowest zero that is sharp, or has little loss, is the plasmon at 13.40 eV.", "Up to 8 eV, the mean ε₂ of the transitions between bands has a local peak of 43 at 1.5 eV. For light polarised along c, the ε₂ of the transitions between bands is already over 1 at 0.3 eV, the lowest energy that is looked at, so no onset is given. A clear window, in which it stays under 1 just above the plasmon, is looked for only where the plasmon lies under 5 eV.", "At 633 nm, by axis, ε is 15 + 18i across c and −13 + 23i along c. Depending on the polarisation, it reflects 47% across c and 68% along c, a contrast of 21 points.", "The absorption of a small sphere of it in water has no strong, clear peak between 0.5 and 5 eV, but rises to 47 μm² per μm³ by 5 eV. The sphere's plasmon needs ε₁ near −3.5 and a small ε₂.", "From 1.52 eV to 2.69 eV, ε₁ is negative for one polarisation and positive for another, and that is the widest of several such stretches. But to count as hyperbolic it has to be larger in size than ε₂ in both, and no such range is 0.05 eV wide. Within that stretch it comes nearest at 1.84 eV, where ε is 14 + 17i across c and −16 + 28i along c."]}, "run_times": {"this_property": ["r²SCAN single point with independent-particle optics (4 atoms, 800 k-points, 400-point k-mesh for the optics, 67 bands, k·p interpolation between the k-points): 40 s on 4 vCPUs (AMD EPYC)."]}}